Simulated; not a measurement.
{"formula": "Sr2HgBr6", "space_group": "P2_1/c", "property": "Bader charges", "method": {"name": "r²SCAN+rVV10, with Bader's analysis of the density", "program": "our DFT code", "known_error": "In our tests on over 100 crystals, our DFT code's and VASP's mean charges of an element differed by 0.01 e in the median, and by about 0.3 e at most, in perchlorates, where our DFT code's match a calculation with all the electrons."}, "notes": ["Sites are numbered by element in the order of the structure's list, and are given only where an element's atoms differ by 0.05 e or more.", "A Bader charge is not an oxidation state: in a salt it's usually smaller, and in an alloy it also counts how the atoms share the space.", "Our own script averages the atoms' charges, and gives any maximum of the density on a bond between two like atoms of a non-metal or metalloid to those atoms.", "The values leave out spin–orbit coupling.", "The remaining notes are on the crystal's structure and ground state.", "The gap of a halide in r²SCAN+rVV10 is typically 25 to 35% too narrow, by our tests."], "values": {"mean_charges_e": {"Sr": 1.61, "Hg": 0.73, "Br": -0.66}, "charges_of_unlike_sites_e": {"Br1": -0.59, "Br2": -0.71, "Br3": -0.68}, "mean_basin_volumes_Å3": {"Sr": 19.4, "Hg": 20.6, "Br": 35.6}}, "structure": {"cell": {"a": 6.912, "b": 8.062, "c": 11.883, "beta": 124.45}, "sites": [["Sr", "4e", 0.2951, 0.1165, 0.749], ["Hg", "2a", 0, 0, 0], ["Br", "4e", 0.1297, 0.0317, 0.2582], ["Br", "4e", 0.2228, 0.6764, 0.0577], ["Br", "4e", 0.4064, 0.1767, 0.0622]], "relaxed_in": "r²SCAN+rVV10", "starting_structure": "a calculated one from the Alexandria database"}, "ground_state": {"method": "r²SCAN+rVV10", "program": "our DFT code", "energy_above_hull_meV_per_atom": 17, "magnetic_order": "none"}, "run_times": {"this_property": ["Our DFT code, r²SCAN+rVV10 single point with Bader charges (18 atoms, 72 k-points): 39 s on 16 vCPUs (Intel Xeon)."]}}